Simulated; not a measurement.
{"formula": "Ag2IF·H2O", "space_group": "P2_1", "property": "infrared spectrum", "method": {"name": "r²SCAN+rVV10, from the harmonic vibrations at Γ and the Born charges, with the response to a field in r²SCAN", "program": "dft", "known_error": "In our tests of r²SCAN on 200 measured infrared and Raman lines of 41 crystals, half of the frequencies were within 1.6% and nine in ten within 7%, soft ones worst, but no intensity was compared with a measurement."}, "notes": ["By symmetry, the optical modes are 20A + 19B, seen in both Raman and infrared spectra.", "Only a few kinds of bond are examined in naming a mode's motion, so it may also stretch others.", "The lines are at their harmonic, transverse frequencies. Stability away from Γ wasn't calculated. Intensities are areas, averaged over directions and for a mole of the formula as it's written. A relative one has the largest as 100. Brackets give the direction of the field that is absorbed. Only the main shares of the kinetic energy are given.", "The values leave out spin–orbit coupling.", "The remaining notes are on the crystal's structure and ground state.", "r²SCAN+rVV10 puts Cu's and Ag's filled d levels too high, so such a compound's gap is typically 1 to 2 eV too narrow, and can close."], "caution": "Some of these results are doubtful; see the notes after them.", "values": {"infrared_active_lines": 39, "strongest_line_cm-1": 3024, "its_intensity_km_per_mol": 1542, "total_intensity_km_per_mol": 5232, "highest_polar_longitudinal_frequency_cm-1": 3229, "lines": [{"frequency_cm-1": 22, "symmetry": "A (∥ b)", "relative_intensity": 0, "raman_active": true, "kinetic_energy": "Ag 79%"}, {"frequency_cm-1": 39, "symmetry": "A (∥ b)", "relative_intensity": 0, "raman_active": true, "kinetic_energy": "Ag 67%, I 27%"}, {"frequency_cm-1": 49, "symmetry": "A (∥ b)", "relative_intensity": 0, "raman_active": true, "kinetic_energy": "Ag 82%"}, {"frequency_cm-1": 51, "symmetry": "B (⊥ b)", "relative_intensity": 0, "raman_active": true, "kinetic_energy": "Ag 90%"}, {"frequency_cm-1": 56, "symmetry": "B (⊥ b)", "relative_intensity": 0, "raman_active": true, "kinetic_energy": "Ag 93%"}, {"frequency_cm-1": 64, "symmetry": "A (∥ b)", "relative_intensity": 0, "raman_active": true, "kinetic_energy": "I 56%, Ag 42%"}, {"frequency_cm-1": 72, "symmetry": "B (⊥ b)", "relative_intensity": 1, "raman_active": true, "kinetic_energy": "I 62%, Ag 36%"}, {"frequency_cm-1": 76, "symmetry": "A (∥ b)", "relative_intensity": 3, "raman_active": true, "kinetic_energy": "Ag 39%, I 23%, F 20%"}, {"frequency_cm-1": 76, "symmetry": "B (⊥ b)", "relative_intensity": 0, "raman_active": true, "kinetic_energy": "Ag 73%, I 21%"}, {"frequency_cm-1": 85, "symmetry": "A (∥ b)", "relative_intensity": 0, "raman_active": true, "kinetic_energy": "I 63%, Ag 34%"}, {"frequency_cm-1": 96, "symmetry": "B (⊥ b)", "relative_intensity": 0, "raman_active": true, "kinetic_energy": "I 57%, Ag 38%"}, {"frequency_cm-1": 97, "symmetry": "A (∥ b)", "relative_intensity": 0, "raman_active": true, "kinetic_energy": "Ag 66%, I 22%"}, {"frequency_cm-1": 111, "symmetry": "A (∥ b)", "relative_intensity": 0, "raman_active": true, "kinetic_energy": "I 28%, Ag 25%, F 25%"}, {"frequency_cm-1": 116, "symmetry": "B (⊥ b)", "relative_intensity": 0, "raman_active": true, "kinetic_energy": "Ag 62%, I 33%"}, {"frequency_cm-1": 136, "symmetry": "A (∥ b)", "relative_intensity": 0, "raman_active": true, "kinetic_energy": "Ag 66%, I 22%"}, {"frequency_cm-1": 137, "symmetry": "B (⊥ b)", "relative_intensity": 0, "raman_active": true, "kinetic_energy": "I 46%, Ag 46%"}, {"frequency_cm-1": 156, "symmetry": "B (⊥ b)", "relative_intensity": 4, "raman_active": true, "kinetic_energy": "F 52%, O 27%, Ag 16%"}, {"frequency_cm-1": 187, "symmetry": "A (∥ b)", "relative_intensity": 0, "raman_active": true, "kinetic_energy": "F 63%, O 18%, Ag 17%", "motion": "stretches Ag–F"}, {"frequency_cm-1": 216, "symmetry": "B (⊥ b)", "relative_intensity": 2, "raman_active": true, "kinetic_energy": "F 68%, O 22%", "motion": "stretches Ag–F"}, {"frequency_cm-1": 224, "symmetry": "A (∥ b)", "relative_intensity": 0, "raman_active": true, "kinetic_energy": "F 75%", "motion": "stretches Ag–F"}, {"frequency_cm-1": 228, "symmetry": "B (⊥ b)", "relative_intensity": 2, "raman_active": true, "kinetic_energy": "F 75%", "motion": "stretches Ag–F"}, {"frequency_cm-1": 263, "symmetry": "B (⊥ b)", "relative_intensity": 6, "raman_active": true, "kinetic_energy": "O 78%", "motion": "shifts H₂O groups"}, {"frequency_cm-1": 264, "symmetry": "A (∥ b)", "relative_intensity": 0, "raman_active": true, "kinetic_energy": "O 73%", "motion": "shifts H₂O groups"}, {"frequency_cm-1": 313, "symmetry": "B (⊥ b)", "relative_intensity": 4, "raman_active": true, "kinetic_energy": "O 59%, F 31%", "motion": "shifts H₂O groups"}, {"frequency_cm-1": 320, "symmetry": "A (∥ b)", "relative_intensity": 10, "raman_active": true, "kinetic_energy": "F 48%, O 44%"}, {"frequency_cm-1": 355, "symmetry": "A (∥ b)", "relative_intensity": 0, "raman_active": true, "kinetic_energy": "O 68%, F 20%", "motion": "shifts H₂O groups"}, {"frequency_cm-1": 393, "symmetry": "B (⊥ b)", "relative_intensity": 1, "raman_active": true, "kinetic_energy": "O 53%, F 40%", "motion": "shifts H₂O groups"}, {"frequency_cm-1": 779, "symmetry": "B (⊥ b)", "relative_intensity": 2, "raman_active": true, "kinetic_energy": "H 97%", "motion": "turns H₂O groups"}, {"frequency_cm-1": 791, "symmetry": "A (∥ b)", "relative_intensity": 8, "raman_active": true, "kinetic_energy": "H 96%", "motion": "turns H₂O groups"}, {"frequency_cm-1": 897, "symmetry": "A (∥ b)", "relative_intensity": 4, "raman_active": true, "kinetic_energy": "H 95%", "motion": "turns H₂O groups"}, {"frequency_cm-1": 897, "symmetry": "B (⊥ b)", "relative_intensity": 24, "raman_active": true, "kinetic_energy": "H 95%", "motion": "turns H₂O groups"}, {"frequency_cm-1": 953, "symmetry": "A (∥ b)", "relative_intensity": 0, "raman_active": true, "kinetic_energy": "H 98%", "motion": "turns H₂O groups"}, {"frequency_cm-1": 957, "symmetry": "B (⊥ b)", "relative_intensity": 3, "raman_active": true, "kinetic_energy": "H 99%", "motion": "turns H₂O groups"}, {"frequency_cm-1": 1611, "symmetry": "A (∥ b)", "relative_intensity": 0, "raman_active": true, "kinetic_energy": "H 95%", "motion": "bends H₂O groups"}, {"frequency_cm-1": 1630, "symmetry": "B (⊥ b)", "relative_intensity": 4, "raman_active": true, "kinetic_energy": "H 95%", "motion": "bends H₂O groups"}, {"frequency_cm-1": 3024, "symmetry": "A (∥ b)", "relative_intensity": 100, "raman_active": true, "kinetic_energy": "H 92%", "motion": "stretches O–H antisymmetrically"}, {"frequency_cm-1": 3054, "symmetry": "B (⊥ b)", "relative_intensity": 94, "raman_active": true, "kinetic_energy": "H 95%", "motion": "stretches O–H"}, {"frequency_cm-1": 3180, "symmetry": "A (∥ b)", "relative_intensity": 58, "raman_active": true, "kinetic_energy": "H 95%", "motion": "stretches O–H"}, {"frequency_cm-1": 3227, "symmetry": "B (⊥ b)", "relative_intensity": 5, "raman_active": true, "kinetic_energy": "H 92%", "motion": "stretches O–H antisymmetrically"}]}, "structure": {"cell": {"a": 4.644, "b": 7.849, "c": 6.063, "beta": 97.61}, "sites": [["Ag", "2a", 0.0061, 0, 0.2868], ["Ag", "2a", 0.1017, 0.6342, 0.3007], ["O", "2a", 0.2345, 0.9861, 0.9726], ["H", "2a", 0.2818, 0.8639, 0.9545], ["H", "2a", 0.4196, 1.0525, 0.9953], ["I", "2a", 0.3369, 0.2991, 0.4769], ["F", "2a", 0.3086, 0.6642, -0.0289]], "relaxed_in": "r²SCAN+rVV10", "starting_structure": "a calculated one from the Materials Project"}, "ground_state": {"method": "r²SCAN+rVV10", "program": "dft", "energy_above_hull_meV_per_atom": 0, "magnetic_order": "none"}, "notes_on_the_results": {"notes": ["The second strongest line, at 3054 cm⁻¹, is 94% as strong as the strongest, so a small error could make them change places.", "The Born charges, as means over directions and each element's atoms, are 1.30 for Ag, −1.46 for O, 0.70 for H, −1.06 for I and −1.49 for F. A line's dipole needn't follow from the mean Born charges, since their principal values run from −1.70 to −1.16 for O, from 0.28 to 1.45 for H and from −1.43 to −0.40 for I.", "A proton lies in a short hydrogen bond, which harmonic vibrations describe poorly.", "The remaining notes are on the crystal's structure and ground state.", "The crystal's relaxation moved far from the starting structure.", "The crystal's strongest bonds, judged by their lengths, formed layers before its relaxation, and now form a three-dimensional network."]}, "run_times": {"this_property": ["r²SCAN+rVV10 finite-difference Γ-point phonons with their ground state (14 atoms, 120 k-points): 4.0 min on 16 vCPUs (AMD EPYC).", "r²SCAN DFPT permittivity and Born charges with their ground state (14 atoms, 120 k-points, further k-points of its own for the field's response): 2.1 min on 16 vCPUs (AMD EPYC).", "Together these used 98 vCPU-minutes."]}}